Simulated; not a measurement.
{"formula": "Ca3MgO", "space_group": "Pm-3m", "property": "orbital make-up of the electronic states", "method": {"name": "r²SCAN, with Löwdin's projections of the states", "program": "our DFT code", "known_error": "In our tests on 61 crystals, our DFT code and VASP agreed within 0.05 eV on a centre and 1 point on a share nine times in ten, but another choice of orbitals often changes a share by 10 to 60% of itself, and typically moves a centre by 0.1 eV, or by 0.3 for an early metal's d and 0.7 for a metal's p."}, "notes": ["Our DFT code projects the states on free atoms' orbitals, made orthogonal by Löwdin's method, and our own script averages over energy, so counts and shares are approximate.", "A shell's centre is the mean energy of the middle 80% of its filled states, over all its element's atoms, and its marks are the means around their 10% and 90% points. Its count includes its share of the bonds, so a formally empty shell has one too.", "What a shell has below the lowest energy that is counted, as in the 2s bands of N, O and F, is left out, so its count can be short.", "Energies are from the Fermi level, and states are counted down to −12 eV. A shell may have gaps between its marks, so its centre is a mean and needn't be a level. Weight in a distant band can pull a mark far out, and the centre too.", "Densities of states are of both spins, and are converged to about 5%, except beside narrow peaks and in dips. Those at the Fermi level are averaged over about 0.1 eV, so beside a steep edge they take in its tail.", "The rest of the states lies in shells that aren't named, such as most elements' outer s, or in no orbital, as between the atoms. Most metals' empty p shells aren't projected on, so their neighbours' counts and shares take in part of that weight.", "The empty d shell of Ca is projected on for the shares, and not for the counts.", "The d shell of Ca is wide enough to take in part of the neighbours' states, so its weight at the Fermi level can be too high."], "structure": {"cell": {"a": 4.959}, "sites": [["Ca", "3c", 0, 0.5, 0.5], ["Mg", "1a", 0, 0, 0], ["O", "1b", 0.5, 0.5, 0.5]], "relaxed_in": "r²SCAN", "starting_structure": "a calculated one from the Alexandria database"}, "values": {"filled_shells": {"O 2p": {"electrons_per_atom": 5.5, "centre_eV": -4.58, "lower_mark_eV": -5.0, "upper_mark_eV": -3.9}}, "states_at_the_fermi_level_per_eV_per_atom": 0.52, "mean_states_per_eV_per_atom_in_ranges_from_the_fermi_level": {"−1.5 to 0 eV": 0.48, "−0.3 to 0 eV": 0.51, "0 to 0.3 eV": 0.52, "0 to 1.5 eV": 0.41}, "shares_at_the_fermi_level_percent": {"Ca 3d": 64, "O 2p": 1, "the rest": 36}, "states_at_the_fermi_level_per_eV_per_atom_of_its_element": {"Ca 3d": 0.55, "O 2p": 0.018}}, "ground_state": {"method": "r²SCAN", "program": "our DFT code", "energy_above_hull_meV_per_atom": 84, "magnetic_order": "none"}, "notes_on_the_results": {"notes": ["Within 1.5 eV of the Fermi level the density of states, per eV and atom and averaged over about 0.1 eV, is highest (0.74) at the upper end of that range. Within 1.5 eV of the Fermi level it is lowest (0.10) at +0.80 eV."]}, "run_times": {"this_property": ["Our DFT code, r²SCAN single point with density of states, 2 runs (5 atoms, 7×7×7 k-mesh, 13×13×13 k-mesh for the density of states): 8 s each on 4 vCPUs (AMD EPYC).", "Of these, the runs added for the analysis of the shells (methods run: r²SCAN) used 32 vCPU-seconds.", "Of these, the runs added for the analysis of the Fermi level (methods run: r²SCAN) used 32 vCPU-seconds.", "A calculation may also rest on runs that weren't added for it."]}}